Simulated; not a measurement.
{"formula": "Cu2MgRh4S8", "space_group": "R-3m", "property": "electronic permittivity and Born charges", "method": {"name": "HSE06 perturbation theory, with the ions held, on the structure from r²SCAN", "program": "dft", "known_error": "In our tests of HSE06 on 19 crystals without moments, the electronic permittivity was typically 2% from the measured one, and at worst 35% too low."}, "notes": ["The indices and the reflectance, at normal incidence, hold well below the gap and above the vibrations, and the polarisability is by Clausius and Mossotti's relation. A single permittivity is a mean over directions, and the single index and the reflectance follow from the mean electronic permittivity. The principal indices are listed lowest first, and the birefringence is their spread.", "Tensors have x along a and y in the plane of a and b, and a Born tensor is that of the atom at its site's listed position, with a row for each direction of the field. An element's sites are numbered in the structure's order.", "The structure's stability wasn't tested in HSE06.", "The remaining notes are on the crystal's structure and ground state.", "r²SCAN puts Cu's and Ag's filled d levels too high, so such a compound's gap is typically 0.6 to 1.1 eV too narrow, and can close."], "caution": "Some of these results are doubtful; see the notes after them.", "values": {"electronic_permittivity": 11.2, "refractive_index": 3.34, "principal_refractive_indices": [3.329, 3.329, 3.375], "birefringence": 0.046, "reflectance_below_the_gap": 0.291, "electronic_polarisability_Å3_per_formula_unit": 45.7, "electronic_permittivity_tensor": [[11.1, 0, 0], [0, 11.1, 0], [0, 0, 11.4]], "born_charges_e": [{"site": "Cu", "mean": 0.4, "tensor": [[0.34, 0, 0], [0, 0.34, 0], [0, 0, 0.51]]}, {"site": "Mg", "mean": 3.21, "tensor": [[3.56, 0, 0], [0, 3.56, 0], [0, 0, 2.52]]}, {"site": "Rh1", "mean": 2.02, "tensor": [[1.23, 0, 0], [0, 1.23, 0], [0, 0, 3.61]]}, {"site": "Rh2", "mean": 1.07, "tensor": [[0.6, 0, 0], [0, 1.7, -0.23], [0, -0.15, 0.91]]}, {"site": "S1", "mean": -0.59, "tensor": [[-0.8, 0, 0], [0, -0.8, 0], [0, 0, -0.17]]}, {"site": "S2", "mean": -1.34, "tensor": [[-1.3, 0.13, -0.56], [0.13, -1.15, 0.32], [-0.51, 0.29, -1.59]]}]}, "structure": {"cell": {"a": 6.958, "c": 17.733}, "sites": [["Cu", "6c", 0, 0, 0.1402], ["Mg", "3a", 0, 0, 0], ["Rh", "3b", 0, 0, 0.5], ["Rh", "9e", 0.5, 0, 0], ["S", "6c", 0, 0, 0.2643], ["S", "18h", 0.1533, 0.8467, 0.5861]], "relaxed_in": "r²SCAN", "starting_structure": "a calculated one from the Materials Project"}, "ground_state": {"method": "r²SCAN", "program": "dft", "energy_above_hull_meV_per_atom": 59, "magnetic_order": "none"}, "notes_on_the_results": {"notes": ["Where the gap without exact exchange is narrow or closed, as it is here, HSE06's electronic permittivity can be far off.", "The remaining notes are on the crystal's structure and ground state.", "Learned potentials relaxed some other structures of this formula and put them higher, and DFT didn't calculate them, so one may still be lower."]}, "run_times": {"this_property": ["HSE06 single point (15 atoms, 50 k-points): 36 s on 16 vCPUs (Intel Xeon).", "HSE06 DFPT permittivity and Born charges with their ground state (15 atoms, 50 k-points, further k-points of its own for the field's response): 2.2 min on 32 vCPUs (Intel Xeon).", "Together these used 79 vCPU-minutes."]}}